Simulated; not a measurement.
{"material": "amorphous SiO₂/largely crystalline HfO₂ with an oxide layer of 50% Ce and 50% Y", "family": "dipole layers between amorphous silica and largely crystalline hafnia", "design": {"dopant": "Y", "codopant": "Ce", "share": 50}, "added_cations_1e14_per_cm2": {"Ce": 3.63, "Y": 3.63}, "method": "Learned potentials made this structure. NEP89 quenched the two films, and PET-MAD relaxed them, and then, with every mass set to 25 u, melted the middle of the stack at 5000 K, held it at 3200 K for 4.5 ps, cooled it to 1400 K in 9 ps and then to 100 K, and relaxed it. r²SCAN at 500 eV (PAW, Γ point, dipole correction) then relaxed it for up to 12 steps, towards 0.12 eV/Å. Atoms tagged 0 stayed where the potentials put them, and those tagged 2 moved as one body. The undoped stacks' and crystalline oxides' values were calculated beforehand in the DFT code, with the same PAW files. A threshold shift is the vacuum step of a blank, which is the same stack with a layer of HfO₂, less this stack's.", "check_against_measurements": "This method missed its check: for six elements, differences between mean shifts were 0.32 V off, where 0.25 was allowed and predicting no change gives 0.44. That supports a large change's direction, and not its size. The other quantities are unchecked. No measured shift was compared for Ce. Measured with Y alone, in other stacks: −0.14 V for 0.1 nm of its oxide, and −0.22 V for 0.7 nm (Zheng et al., IEEE Transactions on Electron Devices, 2022).", "limits": "There is no silicon channel, gate metal or fixed charge, and the layer was put at the interface by hand. The potentials have no explicit long-range electrostatics. PET-MAD's energies favour large dipoles more than r²SCAN's do, so it probably exaggerates differences between layers. The slab's free faces can set its gap. The melt's height is fixed by an assumed volume for each oxide, which the added thickness mostly repeats.", "note": "This is one small glass. Its step scatters from glass to glass by 0.6 to 1.2 V, depending on the layer, so only the mean of many is a prediction. A state's shares are as the DFT code divides it among the atoms, and another division would give other shares.", "zero_of_the_shifts": "The blank only adds HfO₂ to HfO₂, which should shift nothing, yet its vacuum step lies 0.26 ± 0.05 V from that of the stack with no layer, for an unknown cause. So the zero of these shifts is unsure by about that much, and those from the blank were mostly more negative than the measured ones.", "threshold_shift_of_all_cells_V": {"mean": -0.413, "standard_error": 0.062, "cells": 125, "mean_from_the_stack_with_no_layer": -0.145}, "r2SCAN": {"vacuum_step_hafnia_less_silica_eV": -1.069, "slab_gap_eV": 1.33, "highest_filled_state_shares": {"Si": 0.03, "O": 0.93, "Hf": 0.01, "Ce": 0.01, "Y": 0.01}, "lowest_empty_state_shares": {"Si": 0.0, "O": 0.03, "Hf": 0.0, "Ce": 0.97, "Y": 0.0}, "threshold_shift_V": -0.458, "largest_force_left_eV_per_angstrom": 0.07, "dopants": {"Ce": {"effective_coordination_number": 4.54, "oxygen_bond_angstrom": 2.199, "share_of_its_oxygens_on_Si": 0.31, "share_of_its_oxygens_on_Hf": 0.62}, "Y": {"effective_coordination_number": 5.15, "oxygen_bond_angstrom": 2.234, "share_of_its_oxygens_on_Si": 0.5, "share_of_its_oxygens_on_Hf": 0.61}}, "Si_O_Si_bridges": 39, "oxygens_on_one_Si": 18, "O_O_bonds": 0}, "structure_from_the_learned_potentials": {"cell_angstrom": [10.5, 10.5, 30.0], "elements": "Si Si O O Si O Si O Si Si O O O O O O Si O O Si O O Si O O O O O Si O O O O Si O O Si Si O O Si O Si Si O O Si Si O O O O O O Si O O O O O O O Si O O Si O Si Si O O Si O O O Hf Hf O Hf Hf O Hf Hf O O O O O O Hf O O O O O O O O O Hf Hf O O O Hf Hf O O O Hf O O O O Hf O Hf O O Hf Hf O Hf Hf Hf Hf O O O O O Hf O Hf O O O O O Hf O O O Hf Ce Y O O O Ce O O O Y O O Ce O O Y O Y O O Ce O", "tags": "1010111100011110001000011011000000011001111000111010100111000110000100011122122211121221221112212221211211121222212111221211212111222211212111221111111111111111111111", "positions_angstrom": [[0.593, 2.196, 12.796], [3.743, 7.962, 6.46], [6.636, 2.335, 14.868], [6.683, 7.696, 8.355], [7.409, 2.951, 16.154], [1.211, 7.7, 9.89], [4.971, 9.781, 12.528], [2.701, 5.616, 9.525], [7.82, 4.75, 7.513], [2.595, 2.684, 7.789], [5.491, 1.182, 6.626], [0.744, 10.203, 9.482], [3.358, 9.826, 12.727], [4.977, 6.415, 16.088], [5.56, 10.01, 10.985], [7.615, 5.301, 9.031], [2.109, 6.927, 8.769], [10.08, 1.79, 8.625], [6.346, 6.745, 10.792], [6.416, 6.373, 9.239], [4.412, 10.348, 8.588], [3.906, 3.559, 8.108], [4.159, 0.345, 7.052], [8.02, 7.598, 12.698], [6.186, 9.351, 17.034], [9.396, 4.462, 7.349], [4.206, 3.038, 12.882], [4.244, 1.634, 10.686], [6.806, 7.455, 6.743], [1.114, 6.364, 7.637], [6.284, 1.548, 9.122], [2.072, 2.208, 9.225], [2.573, 7.153, 5.608], [4.028, 4.717, 9.229], [5.128, 5.672, 8.576], [9.621, 2.684, 13.07], [10.468, 8.786, 9.635], [6.64, 1.864, 7.557], [7.368, 5.939, 6.487], [1.626, 3.512, 12.956], [2.866, 1.505, 17.382], [9.001, 2.825, 15.908], [9.126, 8.821, 12.49], [9.496, 8.738, 6.815], [3.752, 9.564, 6.16], [1.523, 3.654, 7.116], [4.984, 2.868, 11.467], [0.758, 1.341, 9.685], [4.596, 4.193, 10.613], [0.493, 5.216, 5.42], [5.33, 8.164, 12.758], [6.892, 3.44, 7.28], [5.953, 5.926, 13.345], [9.544, 8.254, 8.376], [1.056, 6.641, 6.045], [9.503, 8.674, 10.894], [8.562, 10.228, 12.873], [0.603, 1.658, 11.234], [3.296, 7.754, 8.024], [2.926, 1.389, 6.898], [8.011, 1.134, 7.16], [5.631, 0.499, 19.009], [3.1, 4.119, 13.29], [10.473, 7.84, 5.862], [5.292, 7.533, 6.127], [9.605, 1.288, 7.131], [10.063, 10.273, 6.75], [5.15, 0.598, 9.844], [0.107, 3.94, 6.412], [7.954, 8.522, 6.273], [10.096, 2.412, 6.023], [6.527, 7.06, 12.365], [2.967, 1.134, 19.005], [8.133, 0.218, 19.431], [1.811, 4.021, 22.763], [8.531, 0.52, 24.145], [4.607, 8.095, 17.006], [4.529, 7.526, 22.57], [3.284, 0.522, 24.155], [5.945, 2.272, 23.044], [4.189, 2.214, 16.74], [10.33, 3.408, 17.242], [7.03, 2.112, 19.29], [9.782, 4.024, 22.559], [0.493, 2.236, 20.972], [9.781, 0.523, 22.563], [4.58, 2.275, 24.521], [5.797, 9.197, 20.82], [4.53, 0.526, 22.567], [0.698, 5.772, 23.045], [0.693, 4.054, 19.017], [2.178, 5.636, 17.056], [8.39, 2.308, 20.823], [9.779, 7.523, 22.56], [1.81, 7.524, 22.765], [0.079, 5.7, 14.059], [9.828, 2.275, 24.519], [7.388, 9.273, 24.569], [7.388, 5.768, 24.574], [6.88, 9.236, 18.974], [5.945, 9.272, 23.047], [3.51, 4.209, 18.834], [8.635, 5.585, 20.189], [2.138, 2.272, 24.58], [9.798, 7.304, 20.378], [9.8, 0.674, 20.46], [2.194, 7.312, 14.219], [2.139, 9.273, 24.579], [0.141, 9.251, 20.814], [3.283, 7.522, 24.157], [7.06, 0.522, 22.753], [4.53, 4.03, 22.569], [1.81, 0.522, 22.767], [3.28, 7.761, 18.491], [0.697, 2.272, 23.048], [5.415, 2.294, 20.861], [4.246, 6.7, 14.171], [5.745, 5.914, 20.97], [9.829, 9.268, 24.519], [8.534, 7.519, 24.146], [9.74, 3.884, 20.451], [7.387, 2.27, 24.568], [4.284, 0.458, 20.416], [4.422, 7.556, 20.382], [0.696, 9.271, 23.048], [1.931, 5.603, 19.117], [7.06, 4.022, 22.754], [6.207, 4.025, 19.095], [8.808, 3.27, 18.597], [1.001, 8.743, 16.35], [7.057, 7.52, 22.761], [3.283, 4.022, 24.156], [9.829, 5.77, 24.516], [8.533, 4.02, 24.144], [0.559, 5.724, 20.938], [0.27, 0.426, 18.704], [4.58, 5.773, 24.531], [3.03, 10.486, 16.71], [2.137, 5.773, 24.576], [4.714, 4.286, 20.431], [9.726, 5.348, 16.994], [8.398, 7.915, 19.038], [4.582, 9.275, 24.525], [5.943, 5.77, 23.052], [1.582, 9.397, 18.631], [7.73, 1.687, 13.075], [3.506, 4.684, 14.764], [1.168, 0.993, 13.755], [6.969, 1.8, 17.251], [2.011, 9.667, 14.429], [3.252, 5.934, 20.612], [0.646, 7.278, 18.844], [0.042, 8.426, 13.228], [7.583, 5.641, 18.301], [6.529, 2.648, 11.648], [6.786, 4.39, 16.57], [0.643, 6.681, 16.024], [5.77, 7.383, 18.724], [1.553, 2.344, 16.945], [4.356, 4.381, 16.794], [4.128, 8.636, 15.139], [5.495, 0.654, 15.804], [3.18, 9.286, 20.504], [3.109, 5.602, 12.555], [0.989, 6.436, 12.548], [5.724, 0.199, 13.611]]}, "structure_after_r2SCAN": {"cell_angstrom": [10.5, 10.5, 30.0], "elements": "Si Si O O Si O Si O Si Si O O O O O O Si O O Si O O Si O O O O O Si O O O O Si O O Si Si O O Si O Si Si O O Si Si O O O O O O Si O O O O O O O Si O O Si O Si Si O O Si O O O Hf Hf O Hf Hf O Hf Hf O O O O O O Hf O O O O O O O O O Hf Hf O O O Hf Hf O O O Hf O O O O Hf O Hf O O Hf Hf O Hf Hf Hf Hf O O O O O Hf O Hf O O O O O Hf O O O Hf Ce Y O O O Ce O O O Y O O Ce O O Y O Y O O Ce O", "tags": "1010111100011110001000011011000000011001111000111010100111000110000100011122122211121221221112212221211211121222212111221211212111222211212111221111111111111111111111", "positions_angstrom": [[0.49, 2.321, 12.776], [3.743, 7.962, 6.46], [6.717, 2.442, 14.742], [6.683, 7.696, 8.355], [7.483, 3.152, 15.996], [1.247, 7.731, 9.872], [4.86, 9.844, 12.508], [2.691, 5.61, 9.502], [7.82, 4.75, 7.513], [2.595, 2.684, 7.789], [5.491, 1.182, 6.626], [0.631, 10.214, 9.614], [3.246, 9.94, 12.658], [4.742, 6.571, 16.07], [5.522, 10.056, 10.995], [7.615, 5.301, 9.031], [2.109, 6.927, 8.769], [10.08, 1.79, 8.625], [6.292, 6.75, 10.792], [6.416, 6.373, 9.239], [4.412, 10.348, 8.588], [3.906, 3.559, 8.108], [4.159, 0.345, 7.052], [7.818, 7.684, 12.74], [6.016, 9.5, 16.889], [9.396, 4.462, 7.349], [4.022, 3.05, 12.865], [4.185, 1.654, 10.65], [6.806, 7.455, 6.743], [1.114, 6.364, 7.637], [6.284, 1.548, 9.122], [2.072, 2.208, 9.225], [2.573, 7.153, 5.608], [4.028, 4.717, 9.229], [5.128, 5.672, 8.576], [9.496, 2.768, 12.97], [10.451, 8.743, 9.668], [6.64, 1.864, 7.557], [7.368, 5.939, 6.487], [1.469, 3.676, 12.976], [2.71, 1.695, 17.302], [9.073, 3.172, 15.806], [8.999, 8.801, 12.468], [9.496, 8.738, 6.815], [3.752, 9.564, 6.16], [1.523, 3.654, 7.116], [4.858, 2.892, 11.476], [0.741, 1.367, 9.703], [4.514, 4.23, 10.647], [0.493, 5.216, 5.42], [5.148, 8.208, 12.71], [6.892, 3.44, 7.28], [5.766, 5.988, 13.359], [9.544, 8.254, 8.376], [1.056, 6.641, 6.045], [9.584, 8.383, 10.97], [8.508, 10.278, 12.535], [0.595, 1.793, 11.222], [3.296, 7.754, 8.024], [2.926, 1.389, 6.898], [8.011, 1.134, 7.16], [5.486, 0.759, 18.792], [2.986, 4.199, 13.286], [10.473, 7.84, 5.862], [5.292, 7.533, 6.127], [9.605, 1.288, 7.131], [10.063, 10.273, 6.75], [5.128, 0.626, 9.837], [0.107, 3.94, 6.412], [7.954, 8.522, 6.273], [10.096, 2.412, 6.023], [6.354, 7.096, 12.366], [2.865, 1.52, 18.942], [7.967, 0.442, 19.307], [1.636, 4.256, 22.601], [8.356, 0.755, 23.983], [4.379, 8.273, 16.928], [4.354, 7.761, 22.408], [3.109, 0.757, 23.993], [5.77, 2.506, 22.882], [4.043, 2.304, 16.564], [10.406, 3.908, 17.08], [6.93, 2.363, 19.123], [9.607, 4.259, 22.397], [0.321, 2.469, 20.821], [9.606, 0.758, 22.401], [4.405, 2.51, 24.359], [5.614, 9.458, 20.68], [4.355, 0.761, 22.405], [0.523, 6.007, 22.883], [0.579, 4.28, 18.948], [1.275, 5.53, 16.808], [8.239, 2.548, 20.656], [9.604, 7.758, 22.398], [1.635, 7.759, 22.603], [-0.218, 5.757, 14.026], [9.653, 2.51, 24.357], [7.213, 9.508, 24.407], [7.212, 6.003, 24.412], [6.689, 9.475, 18.845], [5.77, 9.507, 22.885], [3.368, 4.651, 18.529], [8.443, 5.836, 20.136], [1.962, 2.507, 24.418], [9.585, 7.545, 20.241], [9.648, 0.903, 20.311], [1.966, 7.366, 14.139], [1.964, 9.508, 24.417], [-0.014, 9.479, 20.663], [3.108, 7.757, 23.995], [6.885, 0.757, 22.591], [4.355, 4.264, 22.407], [1.635, 0.757, 22.605], [2.951, 7.714, 18.266], [0.522, 2.507, 22.886], [5.277, 2.535, 20.696], [4.035, 6.791, 14.137], [5.562, 6.09, 20.771], [9.654, 9.503, 24.357], [8.359, 7.754, 23.984], [9.572, 4.134, 20.294], [7.212, 2.505, 24.406], [4.176, 0.71, 20.242], [4.205, 7.753, 20.263], [0.521, 9.506, 22.886], [1.73, 5.918, 18.932], [6.885, 4.257, 22.592], [5.925, 4.192, 18.819], [8.65, 3.668, 18.453], [0.788, 9.004, 16.223], [6.882, 7.755, 22.599], [3.108, 4.257, 23.994], [9.654, 6.004, 24.354], [8.358, 4.254, 23.982], [0.406, 6.013, 20.757], [0.129, 0.641, 18.572], [4.405, 6.008, 24.369], [2.814, 10.603, 16.775], [1.962, 6.008, 24.414], [4.49, 4.515, 20.23], [9.194, 5.829, 16.925], [8.169, 8.134, 18.916], [4.407, 9.51, 24.363], [5.768, 6.005, 22.89], [1.378, 9.582, 18.472], [7.664, 1.7, 12.926], [3.41, 4.768, 14.749], [1.062, 1.146, 13.754], [6.998, 2.008, 17.101], [1.87, 9.777, 14.373], [3.044, 6.132, 20.492], [0.367, 7.526, 18.647], [-0.213, 8.454, 13.424], [7.406, 5.833, 18.224], [6.405, 2.715, 11.632], [6.747, 4.552, 16.361], [0.022, 7.038, 15.895], [5.5, 7.684, 18.648], [1.417, 2.546, 16.857], [4.532, 4.424, 16.685], [3.871, 8.746, 15.054], [5.509, 0.856, 15.747], [3.058, 9.505, 20.162], [2.989, 5.671, 12.521], [0.808, 6.426, 12.566], [5.649, 0.234, 13.594]]}, "run_times": ["melt and quench of 2 cells with the learned potential PET-MAD, 64 runs (166 atoms): 2,122 to 6,489 s each on 4 vCPUs (AMD EPYC, Intel Xeon).", "r²SCAN relaxation, 128 runs (166 atoms): 437 to 18,633 s each on 16 vCPUs (AMD EPYC, Intel Xeon).", "HSE06 single point, 4 runs (166 atoms): 492 to 839 s each on 16 vCPUs (AMD EPYC)."]}